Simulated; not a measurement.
{"series": "Selective deposition: a layer of each inhibitor on bare Mo(110)", "what_changes": "the inhibitor", "about": "These values are gathered from the members' own records, and the series may have further members that aren't given here. A pair of members is compared in the methods that have both. The methods disagree on it if two put it in opposite orders, each by more than any stated margin, and it's otherwise too close to tell if one is within that margin. Signs are counted likewise. A percentage is null where the mean size is within the margin. Agreement between methods doesn't show that they're right.", "quantities": [{"quantity": "the energy of adding the first molecule, in eV", "methods_and_checks": ["Plane-wave PAW DFT on slabs in the DFT code, with no zero-point terms. Learned potentials proposed the packings, r²SCAN+rVV10 relaxed them, and any other method is a single point on those. Each energy is that of its own equation, and the full layer is by our own criterion. A lower packing may exist. This method's transition states missed our check against measurements: r²SCAN+rVV10 put 18 of 19, mostly of small molecules on silicon and metals, lower against the gas than experiments do, and was off by 0.38 eV on average (76% of their mean size, or 3.7 decades in a rate at 250 °C), and rev-vdW-DF2 by 0.30 eV (59%). A second check judged r²SCAN+rVV10's mean errors by pass marks that we fixed beforehand. Its measurements are mostly of small molecules, and its desorptions mostly of weakly bound ones, near 200 K. The 55 free-energy barriers to desorption from metals were 22% off, mostly too high, which passes, but is no better than guessing one value for all (rev-vdW-DF2 was 30% off, mostly too low, and misses). Without Au and Ag r²SCAN+rVV10's error is 32%, which would miss. The 31 on bare oxides and graphite were 18% off, which passes (rev-vdW-DF2 was 29% off, and misses). The 20 prefactors of desorption were 1.5 decades off, mostly too high, which only just passes, but is no better than guessing one value for all. The 16 free-energy barriers to a first reaction on metals were 26% off, mostly too low, which misses (rev-vdW-DF2 was 26% off, mostly too low, and misses). The 14 free-energy barriers to a layer's decomposition on metals were 51% off, mostly too high, which misses, and is no better than guessing one value for all (rev-vdW-DF2 was 50% off, and misses). The worst was four times too high, in a perfect layer that left its fragments no free site, and 3 more layers gave no value. The 10 chances that a precursor reacts at a collision were 4.2 decades off, too high in 8, which misses, and is no better than guessing one value for all (rev-vdW-DF2 was 4.0 decades off, too high in 8, and misses). About half of those references are our estimates from the dose that saturates a face, whereas the calculation is for its best site. The 12 chances that H₂ or CH₄ reacts at a collision with a metal were 1.6 decades off, too high in 12, which passes (rev-vdW-DF2 was 1.0 decades off, too high in 10, and passes). The 43 full layers' densities were 27% off, which misses. On metals the outcome was right for 42 of 43 molecules that react on heating, and 18 of 27 that leave whole, which misses. Another 5 of its slowest cases hadn't ended. No rate was checked for a precursor of Mo, Ru or Hf, on a native oxide, or for any precursor on a layer. The agreement is also counted without RPBE, for lack of a dispersion term. These are calculated steps on ideal slabs, and no forecast of whether or where a film grows, even where the methods agree. A rule that we built on such steps called 22 of 50 published cases of selective deposition rightly (44%), where always saying “no selectivity” gets 25."], "members": [{"member": "AcOH [acetic acid]", "note": "AcOH → C₂H₃O* + O* + ½ H₂ (scission of its O–H bond, in whose relaxed product other bonds changed too (C–O parted)), up to 3.9 per nm². Its own record lists a doubt.", "r²SCAN+rVV10": -3.98, "rev-vdW-DF2": -3.7, "optB88-vdW": -3.73, "RPBE": -2.46}, {"member": "BuCCH [1-hexyne]", "note": "BuCCH → C₆H₉* + ½ H₂ (scission of its C–H bond), up to 5.9 per nm².", "r²SCAN+rVV10": -3.98, "rev-vdW-DF2": -3.68, "optB88-vdW": -3.56, "RPBE": -2.33}, {"member": "BuCHCH₂ [1-hexene]", "note": "BuCHCH₂ → BuCHCH₂*, up to 3.3 per nm². Its own record lists a doubt.", "r²SCAN+rVV10": -2.4, "rev-vdW-DF2": -2.12, "optB88-vdW": -2.02, "RPBE": -0.65}, {"member": "BuCN [pentanenitrile]", "note": "BuCN → C₅H₈N* + ½ H₂ (scission of one of its C–H bonds), up to 2.6 per nm².", "r²SCAN+rVV10": -3.58, "rev-vdW-DF2": -3.32, "optB88-vdW": -3.14, "RPBE": -1.52}, {"member": "BuNH₂ [butylamine]", "note": "BuNH₂ → C₄H₁₀N* + ½ H₂ (scission of its N–H bond), up to 5.9 per nm².", "r²SCAN+rVV10": -1.77, "rev-vdW-DF2": -1.66, "optB88-vdW": -1.71, "RPBE": -0.5}, {"member": "BuPO₃H₂ [butylphosphonic acid]", "note": "BuPO₃H₂ → PC₄H₁₀O₃* + ½ H₂ (scission of its O–H bond), up to 5.9 per nm². Its own record lists a doubt.", "r²SCAN+rVV10": -3.11, "rev-vdW-DF2": -2.81, "optB88-vdW": -2.94, "RPBE": -1.25}, {"member": "BuSH [butanethiol]", "note": "BuSH → C₄H₉S* + ½ H₂ (scission of its S–H bond), up to 5.9 per nm².", "r²SCAN+rVV10": -3.02, "rev-vdW-DF2": -2.81, "optB88-vdW": -2.8, "RPBE": -1.73}, {"member": "CF₃COOH [trifluoroacetic acid]", "note": "CF₃COOH → C₂OF₃* + O* + ½ H₂ (scission of its O–H bond, in whose relaxed product other bonds changed too (C–O parted)), up to 3.9 per nm². Its own record lists a doubt.", "r²SCAN+rVV10": -4.49, "rev-vdW-DF2": -4.17, "optB88-vdW": -4.26, "RPBE": -2.82}, {"member": "CF₃C₂H₄SH [3,3,3-trifluoropropanethiol]", "note": "CF₃C₂H₄SH → C₃H₄SF₃* + ½ H₂ (scission of its S–H bond), up to 5.9 per nm². Its own record lists a doubt.", "r²SCAN+rVV10": -2.84, "rev-vdW-DF2": -2.61, "optB88-vdW": -2.61, "RPBE": -1.62}, {"member": "C₆H₆ [benzene]", "note": "C₆H₆ → C₆H₅* + ½ H₂ (scission of one of its C–H bonds), up to 2.6 per nm².", "r²SCAN+rVV10": -1.99, "rev-vdW-DF2": -1.82, "optB88-vdW": -1.65, "RPBE": -0.3}, {"member": "EtI [iodoethane]", "note": "EtI → C₂H₅* + I*, up to 2.6 per nm².", "r²SCAN+rVV10": -3.95, "rev-vdW-DF2": -3.59, "optB88-vdW": -3.47, "RPBE": -2.3}, {"member": "EtOH [ethanol]", "note": "EtOH → C₂H₅O* + ½ H₂ (scission of its O–H bond), up to 5.9 per nm².", "r²SCAN+rVV10": -2.02, "rev-vdW-DF2": -1.87, "optB88-vdW": -1.95, "RPBE": -0.97}, {"member": "EtSH [ethanethiol]", "note": "EtSH → C₂H₅S* + ½ H₂ (a reaction in which its S–H bond parts), up to 5.9 per nm².", "r²SCAN+rVV10": -2.87, "rev-vdW-DF2": -2.68, "optB88-vdW": -2.63, "RPBE": -1.88}, {"member": "Et₂S [diethyl sulfide]", "note": "Et₂S → C₂H₅S* + C₂H₅*, up to 2.6 per nm².", "r²SCAN+rVV10": -3.91, "rev-vdW-DF2": -3.54, "optB88-vdW": -3.4, "RPBE": -2.16}, {"member": "Et₂S₂ [diethyl disulfide]", "note": "Et₂S₂ → 2 C₂H₅S*, up to 2.6 per nm².", "r²SCAN+rVV10": -5.86, "rev-vdW-DF2": -5.36, "optB88-vdW": -5.26, "RPBE": -3.93}, {"member": "FC₆H₄NH₂ [4-fluoroaniline]", "note": "FC₆H₄NH₂ → C₆H₅NF* + ½ H₂ (scission of its N–H bond), up to 2.6 per nm².", "r²SCAN+rVV10": -3.13, "rev-vdW-DF2": -2.84, "optB88-vdW": -2.65, "RPBE": -0.85}, {"member": "HBpin [pinacolborane]", "note": "HBpin → BC₆H₁₂O₂* + ½ H₂ (scission of its B–H bond), up to 2.6 per nm².", "r²SCAN+rVV10": -1.54, "rev-vdW-DF2": -1.33, "optB88-vdW": -1.34, "RPBE": 0.01}, {"member": "HCOOH [formic acid]", "note": "HCOOH → CHO₂* + ½ H₂ (scission of its O–H bond), up to 7.2 per nm². Its own record lists a doubt.", "r²SCAN+rVV10": -2.39, "rev-vdW-DF2": -2.19, "optB88-vdW": -2.2, "RPBE": -1.19}, {"member": "Hacac [acetylacetone (enol)]", "note": "Hacac → C₅H₇O₂* + ½ H₂ (scission of its O–H bond), up to 3.3 per nm². Its own record lists a doubt.", "r²SCAN+rVV10": -3.29, "rev-vdW-DF2": -3.01, "optB88-vdW": -2.99, "RPBE": -1.15}, {"member": "HexSH [hexanethiol]", "note": "HexSH → C₆H₁₃S* + ½ H₂ (scission of its S–H bond), up to 5.9 per nm².", "r²SCAN+rVV10": -3.25, "rev-vdW-DF2": -2.99, "optB88-vdW": -3.0, "RPBE": -1.56}, {"member": "Hhfac [hexafluoroacetylacetone (enol)]", "note": "Hhfac → C₅HO₂F₆* + ½ H₂ (scission of its O–H bond), up to 2.6 per nm². Its own record lists a doubt.", "r²SCAN+rVV10": -4.28, "rev-vdW-DF2": -3.86, "optB88-vdW": -3.94, "RPBE": -1.78}, {"member": "Hthd [2,2,6,6-tetramethyl-3,5-heptanedione (enol)]", "note": "Hthd → C₁₁H₁₉O₂* + ½ H₂ (scission of its O–H bond), up to 1.3 per nm².", "r²SCAN+rVV10": -3.84, "rev-vdW-DF2": -3.44, "optB88-vdW": -3.49, "RPBE": -0.7}, {"member": "IMe [1,3-dimethylimidazol-2-ylidene]", "note": "IMe → C₅H₇N₂* + ½ H₂ (scission of one of its C–H bonds), up to 2.6 per nm².", "r²SCAN+rVV10": -3.37, "rev-vdW-DF2": -3.12, "optB88-vdW": -2.92, "RPBE": -1.25}, {"member": "IiPr [1,3-diisopropylimidazol-2-ylidene]", "note": "IiPr → C₉H₁₅N₂* + ½ H₂ (scission of one of its C–H bonds), up to 2.0 per nm². Its own record lists a doubt.", "r²SCAN+rVV10": -3.7, "rev-vdW-DF2": -3.42, "optB88-vdW": -3.27, "RPBE": -0.87}, {"member": "MeSH [methanethiol]", "note": "MeSH → CH₃S* + ½ H₂ (a reaction in which its S–H bond parts), up to 7.8 per nm². Its own record lists a doubt.", "r²SCAN+rVV10": -2.74, "rev-vdW-DF2": -2.56, "optB88-vdW": -2.5, "RPBE": -1.87}, {"member": "MeSO₃H [methanesulfonic acid]", "note": "MeSO₃H → CH₃SO₃* + ½ H₂ (scission of its O–H bond), up to 5.9 per nm².", "r²SCAN+rVV10": -2.76, "rev-vdW-DF2": -2.5, "optB88-vdW": -2.6, "RPBE": -1.44}, {"member": "NMe₃ [trimethylamine]", "note": "NMe₃ → C₃H₈N* + ½ H₂ (scission of one of its C–H bonds), up to 3.3 per nm². Its own record lists a doubt.", "r²SCAN+rVV10": -1.44, "rev-vdW-DF2": -1.29, "optB88-vdW": -1.25, "RPBE": -0.09}, {"member": "OctPO₃H₂ [octylphosphonic acid]", "note": "OctPO₃H₂ → PC₈H₁₈O₃* + ½ H₂ (scission of its O–H bond), up to 5.9 per nm².", "r²SCAN+rVV10": -3.55, "rev-vdW-DF2": -3.2, "optB88-vdW": -3.41, "RPBE": -0.95}, {"member": "OctSH [1-octanethiol]", "note": "OctSH → C₈H₁₇S* + ½ H₂ (scission of its S–H bond), up to 5.9 per nm².", "r²SCAN+rVV10": -3.51, "rev-vdW-DF2": -3.21, "optB88-vdW": -3.26, "RPBE": -1.33}, {"member": "PhCOOH [benzoic acid]", "note": "PhCOOH → C₇H₅O₂* + ½ H₂ (scission of its O–H bond), up to 2.0 per nm².", "r²SCAN+rVV10": -4.79, "rev-vdW-DF2": -4.42, "optB88-vdW": -4.21, "RPBE": -2.2}, {"member": "PhNMe₂ [N,N-dimethylaniline]", "note": "PhNMe₂ → C₈H₁₀N* + ½ H₂ (scission of one of its C–H bonds), up to 2.0 per nm². Its own record lists a doubt.", "r²SCAN+rVV10": -3.55, "rev-vdW-DF2": -3.26, "optB88-vdW": -2.99, "RPBE": -0.94}, {"member": "PhPO₃H₂ [phenylphosphonic acid]", "note": "PhPO₃H₂ → PC₆H₆O₃* + ½ H₂ (scission of its O–H bond), up to 2.0 per nm².", "r²SCAN+rVV10": -5.24, "rev-vdW-DF2": -4.83, "optB88-vdW": -4.67, "RPBE": -2.52}, {"member": "PhSH [benzenethiol]", "note": "PhSH → C₆H₅S* + ½ H₂ (scission of its S–H bond), up to 2.0 per nm².", "r²SCAN+rVV10": -4.97, "rev-vdW-DF2": -4.62, "optB88-vdW": -4.33, "RPBE": -2.66}, {"member": "Si(nBu)(OH)₃ [butyltrihydroxysilane]", "note": "Si(nBu)(OH)₃ → SiC₄H₁₁O₃* + ½ H₂ (scission of its O–H bond), up to 5.2 per nm². Its own record lists a doubt.", "r²SCAN+rVV10": -2.73, "rev-vdW-DF2": -2.45, "optB88-vdW": -2.58, "RPBE": -0.76}, {"member": "Si(nPr)(OMe)₃ [trimethoxy(propyl)silane]", "note": "Si(nPr)(OMe)₃ → SiC₅H₁₃O₂* + CH₂O* + ½ H₂ (scission of one of its C–H bonds, in whose relaxed product other bonds changed too (Si–O parted)), up to 2.0 per nm². Its own record lists a doubt.", "r²SCAN+rVV10": -2.9, "rev-vdW-DF2": -2.66, "optB88-vdW": -2.62, "RPBE": -0.52}, {"member": "Si(nPr)Cl₃ [trichloro(propyl)silane]", "note": "Si(nPr)Cl₃ → SiC₃H₇* + 3 Cl*, up to 2.0 per nm². Its own record lists a doubt.", "r²SCAN+rVV10": -6.06, "rev-vdW-DF2": -5.64, "optB88-vdW": -5.54, "RPBE": -3.72}, {"member": "SiMe(NMe₂)₃ [tris(dimethylamino)(methyl)silane]", "note": "SiMe(NMe₂)₃ → SiC₅H₁₅N₂* + C₂H₆N*, up to 1.3 per nm².", "r²SCAN+rVV10": -3.69, "rev-vdW-DF2": -3.41, "optB88-vdW": -3.37, "RPBE": -0.89}, {"member": "SiMe₂(C₂H₄CF₃)(NMe₂) [(dimethylamino)dimethyl(3,3,3-trifluoropropyl)silane]", "note": "SiMe₂(C₂H₄CF₃)(NMe₂) → SiC₇H₁₅NF₃* + ½ H₂ (scission of one of its C–H bonds), up to 2.0 per nm².", "r²SCAN+rVV10": -1.74, "rev-vdW-DF2": -1.51, "optB88-vdW": -1.52, "RPBE": 0.52}, {"member": "SiMe₂(NMe₂)₂ [bis(dimethylamino)dimethylsilane]", "note": "SiMe₂(NMe₂)₂ → SiC₆H₁₇N₂* + ½ H₂ (scission of one of its C–H bonds), up to 2.0 per nm². Its own record lists a doubt.", "r²SCAN+rVV10": -2.08, "rev-vdW-DF2": -1.85, "optB88-vdW": -1.8, "RPBE": 0.49}, {"member": "SiMe₂(nBu)(NMe₂) [butyl(dimethylamino)dimethylsilane]", "note": "SiMe₂(nBu)(NMe₂) → SiC₈H₂₀N* + ½ H₂ (scission of one of its C–H bonds), up to 2.0 per nm². Its own record lists a doubt.", "r²SCAN+rVV10": -1.95, "rev-vdW-DF2": -1.73, "optB88-vdW": -1.74, "RPBE": 0.48}, {"member": "SiMe₂(nOct)(NMe₂) [(dimethylamino)dimethyl(octyl)silane]", "note": "SiMe₂(nOct)(NMe₂) → SiC₁₂H₂₈N* + ½ H₂ (scission of one of its C–H bonds), up to 2.6 per nm².", "r²SCAN+rVV10": -2.34, "rev-vdW-DF2": -2.08, "optB88-vdW": -2.17, "RPBE": 0.78}, {"member": "SiMe₂(tBu)(NMe₂) [(tert-butyl)(dimethylamino)dimethylsilane]", "note": "SiMe₂(tBu)(NMe₂) → SiC₈H₂₀N* + ½ H₂ (scission of one of its C–H bonds), up to 2.0 per nm². Its own record lists a doubt.", "r²SCAN+rVV10": -1.51, "rev-vdW-DF2": -1.31, "optB88-vdW": -1.31, "RPBE": 0.66}, {"member": "SiMe₃(NEt₂) [(diethylamino)trimethylsilane]", "note": "SiMe₃(NEt₂) → C₄H₁₀N* + SiC₃H₉*, up to 1.3 per nm².", "r²SCAN+rVV10": -2.74, "rev-vdW-DF2": -2.48, "optB88-vdW": -2.4, "RPBE": -0.38}, {"member": "SiMe₃(NHSiMe₃) [hexamethyldisilazane]", "note": "SiMe₃(NHSiMe₃) → SiC₃H₁₀N* + SiC₃H₉*, up to 1.3 per nm².", "r²SCAN+rVV10": -2.53, "rev-vdW-DF2": -2.29, "optB88-vdW": -2.21, "RPBE": -0.23}, {"member": "SiMe₃(NMe₂) [(dimethylamino)trimethylsilane]", "note": "SiMe₃(NMe₂) → SiC₅H₁₄N* + ½ H₂ (scission of one of its C–H bonds), up to 2.0 per nm².", "r²SCAN+rVV10": -1.64, "rev-vdW-DF2": -1.46, "optB88-vdW": -1.42, "RPBE": 0.32}, {"member": "SiMe₃(OMe) [methoxytrimethylsilane]", "note": "SiMe₃(OMe) → SiC₄H₁₁O* + ½ H₂ (scission of one of its C–H bonds), up to 2.6 per nm².", "r²SCAN+rVV10": -1.28, "rev-vdW-DF2": -1.12, "optB88-vdW": -1.14, "RPBE": 0.14}, {"member": "SiMe₃Cl [chlorotrimethylsilane]", "note": "SiMe₃Cl → SiC₃H₉* + Cl*, up to 2.0 per nm². Its own record lists a doubt.", "r²SCAN+rVV10": -2.66, "rev-vdW-DF2": -2.37, "optB88-vdW": -2.23, "RPBE": -0.72}, {"member": "SiPh(OMe)₃ [trimethoxy(phenyl)silane]", "note": "SiPh(OMe)₃ → SiC₉H₁₃O₃* + ½ H₂ (scission of one of its C–H bonds), up to 1.3 per nm².", "r²SCAN+rVV10": -4.38, "rev-vdW-DF2": -3.94, "optB88-vdW": -3.69, "RPBE": -1.01}, {"member": "acetone", "note": "acetone → C₃H₅O* + ½ H₂ (scission of one of its C–H bonds), up to 4.6 per nm².", "r²SCAN+rVV10": -2.11, "rev-vdW-DF2": -1.96, "optB88-vdW": -1.9, "RPBE": -0.72}, {"member": "aniline", "note": "aniline → C₆H₆N* + ½ H₂ (scission of its N–H bond), up to 2.6 per nm².", "r²SCAN+rVV10": -3.31, "rev-vdW-DF2": -3.06, "optB88-vdW": -2.84, "RPBE": -1.16}, {"member": "benzaldehyde", "note": "benzaldehyde → C₇H₅O* + ½ H₂ (scission of one of its C–H bonds), up to 2.0 per nm².", "r²SCAN+rVV10": -4.05, "rev-vdW-DF2": -3.75, "optB88-vdW": -3.48, "RPBE": -1.67}, {"member": "benzotriazole", "note": "benzotriazole → C₆H₅N₃*, up to 2.0 per nm². Its own record lists a doubt.", "r²SCAN+rVV10": -6.18, "rev-vdW-DF2": -5.77, "optB88-vdW": -5.56, "RPBE": -3.33}, {"member": "butanal", "note": "butanal → C₄H₇O* + ½ H₂ (scission of one of its C–H bonds), up to 5.9 per nm².", "r²SCAN+rVV10": -2.38, "rev-vdW-DF2": -2.19, "optB88-vdW": -2.13, "RPBE": -0.83}, {"member": "ethanedithiol [1,2-ethanedithiol]", "note": "ethanedithiol → C₂H₄* + 2 S* + H₂ (a reaction in which its S–C bond parts, in whose relaxed product other bonds changed too (C–S parted and S–H parted)), up to 2.0 per nm². Its own record lists a doubt.", "r²SCAN+rVV10": -8.23, "rev-vdW-DF2": -7.67, "optB88-vdW": -7.5, "RPBE": -6.19}, {"member": "hexyne [3-hexyne]", "note": "hexyne → C₆H₉* + ½ H₂ (scission of one of its C–H bonds), up to 3.3 per nm².", "r²SCAN+rVV10": -3.76, "rev-vdW-DF2": -3.53, "optB88-vdW": -3.39, "RPBE": -2.05}, {"member": "iPrOH [isopropanol]", "note": "iPrOH → C₃H₇O* + ½ H₂ (scission of its O–H bond), up to 3.9 per nm². Its own record lists a doubt.", "r²SCAN+rVV10": -2.12, "rev-vdW-DF2": -1.96, "optB88-vdW": -2.04, "RPBE": -0.9}, {"member": "imidazole", "note": "imidazole → C₃H₃N₂* + ½ H₂ (scission of one of its C–H bonds), up to 5.9 per nm².", "r²SCAN+rVV10": -2.53, "rev-vdW-DF2": -2.32, "optB88-vdW": -2.26, "RPBE": -1.24}, {"member": "nPrCOOH [butanoic acid]", "note": "nPrCOOH → C₄H₇O* + O* + ½ H₂ (scission of its O–H bond, in whose relaxed product other bonds changed too (C–O parted)), up to 3.9 per nm². Its own record lists a doubt.", "r²SCAN+rVV10": -4.09, "rev-vdW-DF2": -3.81, "optB88-vdW": -3.86, "RPBE": -2.44}, {"member": "phenol", "note": "phenol → C₆H₅O* + ½ H₂ (scission of its O–H bond), up to 2.6 per nm². Its own record lists a doubt.", "r²SCAN+rVV10": -3.28, "rev-vdW-DF2": -3.04, "optB88-vdW": -2.85, "RPBE": -1.13}, {"member": "pyridine", "note": "pyridine → C₅H₄N* + ½ H₂ (scission of one of its C–H bonds), up to 4.6 per nm².", "r²SCAN+rVV10": -2.46, "rev-vdW-DF2": -2.28, "optB88-vdW": -2.1, "RPBE": -0.76}, {"member": "pyrrole", "note": "pyrrole → C₄H₄N* + ½ H₂ (scission of its N–H bond), up to 4.6 per nm². Its own record lists a doubt.", "r²SCAN+rVV10": -2.15, "rev-vdW-DF2": -1.95, "optB88-vdW": -1.84, "RPBE": -0.65}, {"member": "tBuCOOH [pivalic acid]", "note": "tBuCOOH → C₅H₉O* + O* + ½ H₂ (scission of its O–H bond, in whose relaxed product other bonds changed too (C–O parted)), up to 2.6 per nm². Its own record lists a doubt.", "r²SCAN+rVV10": -4.25, "rev-vdW-DF2": -3.93, "optB88-vdW": -4.0, "RPBE": -2.33}, {"member": "thiophene", "note": "thiophene → C₄H₄S*, up to 2.6 per nm². Its own record lists a doubt.", "r²SCAN+rVV10": -4.49, "rev-vdW-DF2": -4.17, "optB88-vdW": -3.99, "RPBE": -2.62}, {"member": "toluidine [p-toluidine]", "note": "toluidine → C₇H₈N* + ½ H₂ (scission of one of its C–H bonds), up to 2.0 per nm².", "r²SCAN+rVV10": -3.72, "rev-vdW-DF2": -3.39, "optB88-vdW": -3.1, "RPBE": -1.18}, {"member": "triazole [1,2,4-triazole]", "note": "triazole → C₂H₃N₃*, up to 2.6 per nm².", "r²SCAN+rVV10": -4.88, "rev-vdW-DF2": -4.53, "optB88-vdW": -4.46, "RPBE": -3.01}], "agreement": {"margin": 0.03, "all methods but RPBE": {"on_each_member's_sign": {"agree": 65, "disagree": 0}, "on_each_pair's_order": {"agree": 1976, "disagree": 39, "too_close_to_tell": 65}}, "all methods": {"on_each_member's_sign": {"agree": 57, "disagree": 7, "too_close_to_tell": 1}, "on_each_pair's_order": {"agree": 1679, "disagree": 336, "too_close_to_tell": 65}}, "rev-vdW-DF2 against r²SCAN+rVV10": {"on_each_member's_sign": {"agree": 65, "disagree": 0}, "on_each_pair's_order": {"agree": 2032, "disagree": 1, "too_close_to_tell": 47}, "mean_difference": 0.275, "mean_absolute_difference_as_percent_of_the_mean_size": 8.3, "mean_absolute_difference_in_changes_between_members_as_percent_of_their_mean_size": 7.0}, "optB88-vdW against r²SCAN+rVV10": {"on_each_member's_sign": {"agree": 65, "disagree": 0}, "on_each_pair's_order": {"agree": 1984, "disagree": 32, "too_close_to_tell": 64}, "mean_difference": 0.341, "mean_absolute_difference_as_percent_of_the_mean_size": 10.3, "mean_absolute_difference_in_changes_between_members_as_percent_of_their_mean_size": 13.1}, "RPBE against r²SCAN+rVV10": {"on_each_member's_sign": {"agree": 57, "disagree": 7, "too_close_to_tell": 1}, "on_each_pair's_order": {"agree": 1701, "disagree": 320, "too_close_to_tell": 59}, "mean_difference": 1.98, "mean_absolute_difference_as_percent_of_the_mean_size": 59.7, "mean_absolute_difference_in_changes_between_members_as_percent_of_their_mean_size": 45.5}}}, {"quantity": "the mean energy of adding a molecule, up to the full layer, in eV", "methods_and_checks": ["Plane-wave PAW DFT on slabs in the DFT code, with no zero-point terms. Learned potentials proposed the packings, r²SCAN+rVV10 relaxed them, and any other method is a single point on those. Each energy is that of its own equation, and the full layer is by our own criterion. A lower packing may exist. This method's transition states missed our check against measurements: r²SCAN+rVV10 put 18 of 19, mostly of small molecules on silicon and metals, lower against the gas than experiments do, and was off by 0.38 eV on average (76% of their mean size, or 3.7 decades in a rate at 250 °C), and rev-vdW-DF2 by 0.30 eV (59%). A second check judged r²SCAN+rVV10's mean errors by pass marks that we fixed beforehand. Its measurements are mostly of small molecules, and its desorptions mostly of weakly bound ones, near 200 K. The 55 free-energy barriers to desorption from metals were 22% off, mostly too high, which passes, but is no better than guessing one value for all (rev-vdW-DF2 was 30% off, mostly too low, and misses). Without Au and Ag r²SCAN+rVV10's error is 32%, which would miss. The 31 on bare oxides and graphite were 18% off, which passes (rev-vdW-DF2 was 29% off, and misses). The 20 prefactors of desorption were 1.5 decades off, mostly too high, which only just passes, but is no better than guessing one value for all. The 16 free-energy barriers to a first reaction on metals were 26% off, mostly too low, which misses (rev-vdW-DF2 was 26% off, mostly too low, and misses). The 14 free-energy barriers to a layer's decomposition on metals were 51% off, mostly too high, which misses, and is no better than guessing one value for all (rev-vdW-DF2 was 50% off, and misses). The worst was four times too high, in a perfect layer that left its fragments no free site, and 3 more layers gave no value. The 10 chances that a precursor reacts at a collision were 4.2 decades off, too high in 8, which misses, and is no better than guessing one value for all (rev-vdW-DF2 was 4.0 decades off, too high in 8, and misses). About half of those references are our estimates from the dose that saturates a face, whereas the calculation is for its best site. The 12 chances that H₂ or CH₄ reacts at a collision with a metal were 1.6 decades off, too high in 12, which passes (rev-vdW-DF2 was 1.0 decades off, too high in 10, and passes). The 43 full layers' densities were 27% off, which misses. On metals the outcome was right for 42 of 43 molecules that react on heating, and 18 of 27 that leave whole, which misses. Another 5 of its slowest cases hadn't ended. No rate was checked for a precursor of Mo, Ru or Hf, on a native oxide, or for any precursor on a layer. The agreement is also counted without RPBE, for lack of a dispersion term. These are calculated steps on ideal slabs, and no forecast of whether or where a film grows, even where the methods agree. A rule that we built on such steps called 22 of 50 published cases of selective deposition rightly (44%), where always saying “no selectivity” gets 25."], "members": [{"member": "AcOH [acetic acid]", "note": "AcOH → C₂H₃O* + O* + ½ H₂ (scission of its O–H bond, in whose relaxed product other bonds changed too (C–O parted)), up to 3.9 per nm². Its own record lists a doubt.", "r²SCAN+rVV10": -3.57, "rev-vdW-DF2": -3.28, "optB88-vdW": -3.33, "RPBE": -1.98}, {"member": "BuCCH [1-hexyne]", "note": "BuCCH → C₆H₉* + ½ H₂ (scission of its C–H bond), up to 5.9 per nm².", "r²SCAN+rVV10": -3.32, "rev-vdW-DF2": -3.07, "optB88-vdW": -3.05, "RPBE": -1.54}, {"member": "BuCHCH₂ [1-hexene]", "note": "BuCHCH₂ → BuCHCH₂*, up to 3.3 per nm². Its own record lists a doubt.", "r²SCAN+rVV10": -2.13, "rev-vdW-DF2": -1.9, "optB88-vdW": -1.89, "RPBE": -0.37}, {"member": "BuCN [pentanenitrile]", "note": "BuCN → C₅H₈N* + ½ H₂ (scission of one of its C–H bonds), up to 2.6 per nm².", "r²SCAN+rVV10": -3.13, "rev-vdW-DF2": -2.85, "optB88-vdW": -2.7}, {"member": "BuNH₂ [butylamine]", "note": "BuNH₂ → C₄H₁₀N* + ½ H₂ (scission of its N–H bond), up to 5.9 per nm².", "r²SCAN+rVV10": -1.55, "rev-vdW-DF2": -1.46, "optB88-vdW": -1.61, "RPBE": -0.06}, {"member": "BuPO₃H₂ [butylphosphonic acid]", "note": "BuPO₃H₂ → PC₄H₁₀O₃* + ½ H₂ (scission of its O–H bond), up to 5.9 per nm². Its own record lists a doubt.", "r²SCAN+rVV10": -2.82, "rev-vdW-DF2": -2.49, "optB88-vdW": -2.77, "RPBE": -0.29}, {"member": "BuSH [butanethiol]", "note": "BuSH → C₄H₉S* + ½ H₂ (scission of its S–H bond), up to 5.9 per nm².", "r²SCAN+rVV10": -2.71, "rev-vdW-DF2": -2.52, "optB88-vdW": -2.61, "RPBE": -1.13}, {"member": "CF₃COOH [trifluoroacetic acid]", "note": "CF₃COOH → C₂OF₃* + O* + ½ H₂ (scission of its O–H bond, in whose relaxed product other bonds changed too (C–O parted)), up to 3.9 per nm². Its own record lists a doubt.", "r²SCAN+rVV10": -3.87, "rev-vdW-DF2": -3.49, "optB88-vdW": -3.58, "RPBE": -2.0}, {"member": "CF₃C₂H₄SH [3,3,3-trifluoropropanethiol]", "note": "CF₃C₂H₄SH → C₃H₄SF₃* + ½ H₂ (scission of its S–H bond), up to 5.9 per nm². Its own record lists a doubt.", "r²SCAN+rVV10": -2.59, "rev-vdW-DF2": -2.33, "optB88-vdW": -2.43, "RPBE": -0.99}, {"member": "C₆H₆ [benzene]", "note": "C₆H₆ → C₆H₅* + ½ H₂ (scission of one of its C–H bonds), up to 2.6 per nm².", "r²SCAN+rVV10": -1.84, "rev-vdW-DF2": -1.63, "optB88-vdW": -1.4, "RPBE": 0.04}, {"member": "EtI [iodoethane]", "note": "EtI → C₂H₅* + I*, up to 2.6 per nm².", "r²SCAN+rVV10": -3.69, "rev-vdW-DF2": -3.35, "optB88-vdW": -3.26, "RPBE": -1.95}, {"member": "EtOH [ethanol]", "note": "EtOH → C₂H₅O* + ½ H₂ (scission of its O–H bond), up to 5.9 per nm².", "r²SCAN+rVV10": -1.72, "rev-vdW-DF2": -1.57, "optB88-vdW": -1.69, "RPBE": -0.5}, {"member": "EtSH [ethanethiol]", "note": "EtSH → C₂H₅S* + ½ H₂ (a reaction in which its S–H bond parts), up to 5.9 per nm².", "r²SCAN+rVV10": -2.58, "rev-vdW-DF2": -2.39, "optB88-vdW": -2.39, "RPBE": -1.33}, {"member": "Et₂S [diethyl sulfide]", "note": "Et₂S → C₂H₅S* + C₂H₅*, up to 2.6 per nm².", "r²SCAN+rVV10": -3.5, "rev-vdW-DF2": -3.17, "optB88-vdW": -3.11, "RPBE": -1.59}, {"member": "Et₂S₂ [diethyl disulfide]", "note": "Et₂S₂ → 2 C₂H₅S*, up to 2.6 per nm².", "r²SCAN+rVV10": -5.43, "rev-vdW-DF2": -4.99, "optB88-vdW": -4.98, "RPBE": -3.26}, {"member": "FC₆H₄NH₂ [4-fluoroaniline]", "note": "FC₆H₄NH₂ → C₆H₅NF* + ½ H₂ (scission of its N–H bond), up to 2.6 per nm².", "r²SCAN+rVV10": -2.96, "rev-vdW-DF2": -2.71, "optB88-vdW": -2.53, "RPBE": -0.5}, {"member": "HBpin [pinacolborane]", "note": "HBpin → BC₆H₁₂O₂* + ½ H₂ (scission of its B–H bond), up to 2.6 per nm².", "r²SCAN+rVV10": -1.66, "rev-vdW-DF2": -1.45, "optB88-vdW": -1.53, "RPBE": 0.26}, {"member": "HCOOH [formic acid]", "note": "HCOOH → CHO₂* + ½ H₂ (scission of its O–H bond), up to 7.2 per nm². Its own record lists a doubt.", "r²SCAN+rVV10": -2.25, "rev-vdW-DF2": -2.05, "optB88-vdW": -2.16, "RPBE": -1.12}, {"member": "Hacac [acetylacetone (enol)]", "note": "Hacac → C₅H₇O₂* + ½ H₂ (scission of its O–H bond), up to 3.3 per nm². Its own record lists a doubt.", "r²SCAN+rVV10": -2.81, "rev-vdW-DF2": -2.5, "optB88-vdW": -2.57, "RPBE": -0.38}, {"member": "HexSH [hexanethiol]", "note": "HexSH → C₆H₁₃S* + ½ H₂ (scission of its S–H bond), up to 5.9 per nm².", "r²SCAN+rVV10": -2.9, "rev-vdW-DF2": -2.69, "optB88-vdW": -2.86, "RPBE": -1.02}, {"member": "Hhfac [hexafluoroacetylacetone (enol)]", "note": "Hhfac → C₅HO₂F₆* + ½ H₂ (scission of its O–H bond), up to 2.6 per nm². Its own record lists a doubt.", "r²SCAN+rVV10": -3.83, "rev-vdW-DF2": -3.34, "optB88-vdW": -3.53, "RPBE": -1.01}, {"member": "Hthd [2,2,6,6-tetramethyl-3,5-heptanedione (enol)]", "note": "Hthd → C₁₁H₁₉O₂* + ½ H₂ (scission of its O–H bond), up to 1.3 per nm².", "r²SCAN+rVV10": -3.82, "rev-vdW-DF2": -3.43, "optB88-vdW": -3.53, "RPBE": -0.54}, {"member": "IMe [1,3-dimethylimidazol-2-ylidene]", "note": "IMe → C₅H₇N₂* + ½ H₂ (scission of one of its C–H bonds), up to 2.6 per nm².", "r²SCAN+rVV10": -2.8, "rev-vdW-DF2": -2.56, "optB88-vdW": -2.42, "RPBE": -0.61}, {"member": "IiPr [1,3-diisopropylimidazol-2-ylidene]", "note": "IiPr → C₉H₁₅N₂* + ½ H₂ (scission of one of its C–H bonds), up to 2.0 per nm². Its own record lists a doubt.", "r²SCAN+rVV10": -3.12, "rev-vdW-DF2": -2.84, "optB88-vdW": -2.75}, {"member": "MeSH [methanethiol]", "note": "MeSH → CH₃S* + ½ H₂ (a reaction in which its S–H bond parts), up to 7.8 per nm². Its own record lists a doubt.", "r²SCAN+rVV10": -2.23, "rev-vdW-DF2": -2.07, "optB88-vdW": -2.05, "RPBE": -1.14}, {"member": "MeSO₃H [methanesulfonic acid]", "note": "MeSO₃H → CH₃SO₃* + ½ H₂ (scission of its O–H bond), up to 5.9 per nm².", "r²SCAN+rVV10": -2.52, "rev-vdW-DF2": -2.23, "optB88-vdW": -2.41}, {"member": "NMe₃ [trimethylamine]", "note": "NMe₃ → C₃H₈N* + ½ H₂ (scission of one of its C–H bonds), up to 3.3 per nm². Its own record lists a doubt.", "r²SCAN+rVV10": -1.06, "rev-vdW-DF2": -0.93, "optB88-vdW": -0.91, "RPBE": 0.35}, {"member": "OctPO₃H₂ [octylphosphonic acid]", "note": "OctPO₃H₂ → PC₈H₁₈O₃* + ½ H₂ (scission of its O–H bond), up to 5.9 per nm².", "r²SCAN+rVV10": -3.2, "rev-vdW-DF2": -2.83, "optB88-vdW": -3.26, "RPBE": 0.08}, {"member": "OctSH [1-octanethiol]", "note": "OctSH → C₈H₁₇S* + ½ H₂ (scission of its S–H bond), up to 5.9 per nm².", "r²SCAN+rVV10": -3.07, "rev-vdW-DF2": -2.85, "optB88-vdW": -3.09, "RPBE": -0.76}, {"member": "PhCOOH [benzoic acid]", "note": "PhCOOH → C₇H₅O₂* + ½ H₂ (scission of its O–H bond), up to 2.0 per nm².", "r²SCAN+rVV10": -4.8, "rev-vdW-DF2": -4.38, "optB88-vdW": -4.2}, {"member": "PhNMe₂ [N,N-dimethylaniline]", "note": "PhNMe₂ → C₈H₁₀N* + ½ H₂ (scission of one of its C–H bonds), up to 2.0 per nm². Its own record lists a doubt.", "r²SCAN+rVV10": -3.11, "rev-vdW-DF2": -2.81, "optB88-vdW": -2.57, "RPBE": -0.28}, {"member": "PhPO₃H₂ [phenylphosphonic acid]", "note": "PhPO₃H₂ → PC₆H₆O₃* + ½ H₂ (scission of its O–H bond), up to 2.0 per nm².", "r²SCAN+rVV10": -5.4, "rev-vdW-DF2": -4.94, "optB88-vdW": -4.8, "RPBE": -2.41}, {"member": "PhSH [benzenethiol]", "note": "PhSH → C₆H₅S* + ½ H₂ (scission of its S–H bond), up to 2.0 per nm².", "r²SCAN+rVV10": -4.86, "rev-vdW-DF2": -4.51, "optB88-vdW": -4.24, "RPBE": -2.49}, {"member": "Si(nBu)(OH)₃ [butyltrihydroxysilane]", "note": "Si(nBu)(OH)₃ → SiC₄H₁₁O₃* + ½ H₂ (scission of its O–H bond), up to 5.2 per nm². Its own record lists a doubt.", "r²SCAN+rVV10": -2.66, "rev-vdW-DF2": -2.39, "optB88-vdW": -2.64, "RPBE": -0.33}, {"member": "Si(nPr)(OMe)₃ [trimethoxy(propyl)silane]", "note": "Si(nPr)(OMe)₃ → SiC₅H₁₃O₂* + CH₂O* + ½ H₂ (scission of one of its C–H bonds, in whose relaxed product other bonds changed too (Si–O parted)), up to 2.0 per nm². Its own record lists a doubt.", "r²SCAN+rVV10": -2.32, "rev-vdW-DF2": -2.09, "optB88-vdW": -2.14, "RPBE": 0.36}, {"member": "Si(nPr)Cl₃ [trichloro(propyl)silane]", "note": "Si(nPr)Cl₃ → SiC₃H₇* + 3 Cl*, up to 2.0 per nm². Its own record lists a doubt.", "r²SCAN+rVV10": -5.55, "rev-vdW-DF2": -5.1, "optB88-vdW": -4.99, "RPBE": -2.96}, {"member": "SiMe(NMe₂)₃ [tris(dimethylamino)(methyl)silane]", "note": "SiMe(NMe₂)₃ → SiC₅H₁₅N₂* + C₂H₆N*, up to 1.3 per nm².", "r²SCAN+rVV10": -3.35, "rev-vdW-DF2": -3.06, "optB88-vdW": -3.07, "RPBE": -0.19}, {"member": "SiMe₂(C₂H₄CF₃)(NMe₂) [(dimethylamino)dimethyl(3,3,3-trifluoropropyl)silane]", "note": "SiMe₂(C₂H₄CF₃)(NMe₂) → SiC₇H₁₅NF₃* + ½ H₂ (scission of one of its C–H bonds), up to 2.0 per nm².", "r²SCAN+rVV10": -1.48, "rev-vdW-DF2": -1.28, "optB88-vdW": -1.39, "RPBE": 0.95}, {"member": "SiMe₂(NMe₂)₂ [bis(dimethylamino)dimethylsilane]", "note": "SiMe₂(NMe₂)₂ → SiC₆H₁₇N₂* + ½ H₂ (scission of one of its C–H bonds), up to 2.0 per nm². Its own record lists a doubt.", "r²SCAN+rVV10": -1.44, "rev-vdW-DF2": -1.24, "optB88-vdW": -1.29, "RPBE": 1.23}, {"member": "SiMe₂(nBu)(NMe₂) [butyl(dimethylamino)dimethylsilane]", "note": "SiMe₂(nBu)(NMe₂) → SiC₈H₂₀N* + ½ H₂ (scission of one of its C–H bonds), up to 2.0 per nm². Its own record lists a doubt.", "r²SCAN+rVV10": -1.5, "rev-vdW-DF2": -1.32, "optB88-vdW": -1.43, "RPBE": 1.03}, {"member": "SiMe₂(nOct)(NMe₂) [(dimethylamino)dimethyl(octyl)silane]", "note": "SiMe₂(nOct)(NMe₂) → SiC₁₂H₂₈N* + ½ H₂ (scission of one of its C–H bonds), up to 2.6 per nm².", "r²SCAN+rVV10": -1.48, "rev-vdW-DF2": -1.26, "optB88-vdW": -1.5, "RPBE": 1.72}, {"member": "SiMe₂(tBu)(NMe₂) [(tert-butyl)(dimethylamino)dimethylsilane]", "note": "SiMe₂(tBu)(NMe₂) → SiC₈H₂₀N* + ½ H₂ (scission of one of its C–H bonds), up to 2.0 per nm². Its own record lists a doubt.", "r²SCAN+rVV10": -1.46, "rev-vdW-DF2": -1.27, "optB88-vdW": -1.36, "RPBE": 0.96}, {"member": "SiMe₃(NEt₂) [(diethylamino)trimethylsilane]", "note": "SiMe₃(NEt₂) → C₄H₁₀N* + SiC₃H₉*, up to 1.3 per nm².", "r²SCAN+rVV10": -2.64, "rev-vdW-DF2": -2.4, "optB88-vdW": -2.38, "RPBE": -0.13}, {"member": "SiMe₃(NHSiMe₃) [hexamethyldisilazane]", "note": "SiMe₃(NHSiMe₃) → SiC₃H₁₀N* + SiC₃H₉*, up to 1.3 per nm².", "r²SCAN+rVV10": -2.45, "rev-vdW-DF2": -2.25, "optB88-vdW": -2.27, "RPBE": -0.09}, {"member": "SiMe₃(NMe₂) [(dimethylamino)trimethylsilane]", "note": "SiMe₃(NMe₂) → SiC₅H₁₄N* + ½ H₂ (scission of one of its C–H bonds), up to 2.0 per nm².", "r²SCAN+rVV10": -1.41, "rev-vdW-DF2": -1.25, "optB88-vdW": -1.29, "RPBE": 0.61}, {"member": "SiMe₃(OMe) [methoxytrimethylsilane]", "note": "SiMe₃(OMe) → SiC₄H₁₁O* + ½ H₂ (scission of one of its C–H bonds), up to 2.6 per nm².", "r²SCAN+rVV10": -1.19, "rev-vdW-DF2": -1.05, "optB88-vdW": -1.14, "RPBE": 0.41}, {"member": "SiMe₃Cl [chlorotrimethylsilane]", "note": "SiMe₃Cl → SiC₃H₉* + Cl*, up to 2.0 per nm². Its own record lists a doubt.", "r²SCAN+rVV10": -2.65, "rev-vdW-DF2": -2.38, "optB88-vdW": -2.31, "RPBE": -0.68}, {"member": "SiPh(OMe)₃ [trimethoxy(phenyl)silane]", "note": "SiPh(OMe)₃ → SiC₉H₁₃O₃* + ½ H₂ (scission of one of its C–H bonds), up to 1.3 per nm².", "r²SCAN+rVV10": -4.2, "rev-vdW-DF2": -3.73, "optB88-vdW": -3.48, "RPBE": -0.58}, {"member": "acetone", "note": "acetone → C₃H₅O* + ½ H₂ (scission of one of its C–H bonds), up to 4.6 per nm².", "r²SCAN+rVV10": -1.77, "rev-vdW-DF2": -1.59, "optB88-vdW": -1.56, "RPBE": -0.14}, {"member": "aniline", "note": "aniline → C₆H₆N* + ½ H₂ (scission of its N–H bond), up to 2.6 per nm².", "r²SCAN+rVV10": -3.01, "rev-vdW-DF2": -2.77, "optB88-vdW": -2.57, "RPBE": -0.65}, {"member": "benzaldehyde", "note": "benzaldehyde → C₇H₅O* + ½ H₂ (scission of one of its C–H bonds), up to 2.0 per nm².", "r²SCAN+rVV10": -3.91, "rev-vdW-DF2": -3.56, "optB88-vdW": -3.32, "RPBE": -1.37}, {"member": "benzotriazole", "note": "benzotriazole → C₆H₅N₃*, up to 2.0 per nm². Its own record lists a doubt.", "r²SCAN+rVV10": -6.03, "rev-vdW-DF2": -5.57, "optB88-vdW": -5.38, "RPBE": -3.01}, {"member": "butanal", "note": "butanal → C₄H₇O* + ½ H₂ (scission of one of its C–H bonds), up to 5.9 per nm².", "r²SCAN+rVV10": -1.63, "rev-vdW-DF2": -1.44, "optB88-vdW": -1.51, "RPBE": 0.13}, {"member": "ethanedithiol [1,2-ethanedithiol]", "note": "ethanedithiol → C₂H₄* + 2 S* + H₂ (a reaction in which its S–C bond parts, in whose relaxed product other bonds changed too (C–S parted and S–H parted)), up to 2.0 per nm². Its own record lists a doubt.", "r²SCAN+rVV10": -7.62, "rev-vdW-DF2": -7.13, "optB88-vdW": -6.99, "RPBE": -5.52}, {"member": "hexyne [3-hexyne]", "note": "hexyne → C₆H₉* + ½ H₂ (scission of one of its C–H bonds), up to 3.3 per nm².", "rev-vdW-DF2": -3.06, "optB88-vdW": -2.96, "RPBE": -1.2}, {"member": "iPrOH [isopropanol]", "note": "iPrOH → C₃H₇O* + ½ H₂ (scission of its O–H bond), up to 3.9 per nm². Its own record lists a doubt.", "r²SCAN+rVV10": -1.92, "rev-vdW-DF2": -1.76, "optB88-vdW": -1.9, "RPBE": -0.56}, {"member": "imidazole", "note": "imidazole → C₃H₃N₂* + ½ H₂ (scission of one of its C–H bonds), up to 5.9 per nm².", "r²SCAN+rVV10": -1.86, "rev-vdW-DF2": -1.69, "optB88-vdW": -1.69, "RPBE": -0.29}, {"member": "nPrCOOH [butanoic acid]", "note": "nPrCOOH → C₄H₇O* + O* + ½ H₂ (scission of its O–H bond, in whose relaxed product other bonds changed too (C–O parted)), up to 3.9 per nm². Its own record lists a doubt.", "r²SCAN+rVV10": -3.62, "rev-vdW-DF2": -3.33, "optB88-vdW": -3.41, "RPBE": -1.7}, {"member": "phenol", "note": "phenol → C₆H₅O* + ½ H₂ (scission of its O–H bond), up to 2.6 per nm². Its own record lists a doubt.", "r²SCAN+rVV10": -3.37, "rev-vdW-DF2": -3.1, "optB88-vdW": -2.97, "RPBE": -1.11}, {"member": "pyridine", "note": "pyridine → C₅H₄N* + ½ H₂ (scission of one of its C–H bonds), up to 4.6 per nm².", "r²SCAN+rVV10": -1.91, "rev-vdW-DF2": -1.75, "optB88-vdW": -1.75, "RPBE": -0.28}, {"member": "pyrrole", "note": "pyrrole → C₄H₄N* + ½ H₂ (scission of its N–H bond), up to 4.6 per nm². Its own record lists a doubt.", "r²SCAN+rVV10": -1.54, "rev-vdW-DF2": -1.37, "optB88-vdW": -1.36, "RPBE": 0.03}, {"member": "tBuCOOH [pivalic acid]", "note": "tBuCOOH → C₅H₉O* + O* + ½ H₂ (scission of its O–H bond, in whose relaxed product other bonds changed too (C–O parted)), up to 2.6 per nm². Its own record lists a doubt.", "r²SCAN+rVV10": -4.09, "rev-vdW-DF2": -3.75, "optB88-vdW": -3.87, "RPBE": -1.97}, {"member": "thiophene", "note": "thiophene → C₄H₄S*, up to 2.6 per nm². Its own record lists a doubt.", "r²SCAN+rVV10": -4.4, "rev-vdW-DF2": -4.07, "RPBE": -2.43}, {"member": "toluidine [p-toluidine]", "note": "toluidine → C₇H₈N* + ½ H₂ (scission of one of its C–H bonds), up to 2.0 per nm².", "r²SCAN+rVV10": -3.17, "rev-vdW-DF2": -2.86, "optB88-vdW": -2.6, "RPBE": -0.55}, {"member": "triazole [1,2,4-triazole]", "note": "triazole → C₂H₃N₃*, up to 2.6 per nm².", "r²SCAN+rVV10": -5.01, "rev-vdW-DF2": -4.62, "optB88-vdW": -4.56, "RPBE": -3.03}]}]}